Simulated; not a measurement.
{"formula": "Be2Te7Cl6", "space_group": "Pnnm", "property": "point defect", "of": {"defect": "Cl vacancy", "site": ["Cl", "8h", 0.143, 0.1508, 0.1453]}, "method": {"name": "HSE06 supercell at one k-point, with the atoms held where r²SCAN+rVV10 left them after a search in PBEsol, and corrected for its size", "program": "VASP 6.6.1, with our DFT code for the band gap and the permittivities, and pydefect 0.10.1 for the correction", "known_error": "Seven anion vacancies' levels were 0.5 eV from measured ones on average."}, "notes": ["Charges from +3 to −1 were calculated, in a supercell of 60 atoms whose images lie 10.9 Å apart. There, at one mean-value k-point, away from Γ, VASP relaxed ten defect structures with PBEsol, and then, with r²SCAN+rVV10, the best at each charge that the defect held. A relaxation stops, often at its first step in the second functional, once it is predicted to gain under 4 meV more in the first or 8 meV in the second, and that gain is counted. One that runs out of steps may have up to 50 meV left. The size correction (after Kumagai and Oba) uses a static permittivity taken as 10.2 to 19.2 by axis. In our DFT code's perturbation theory with r²SCAN a polar vibration is too near zero in frequency to fix the permittivity, and that vibration is taken as real and very soft. Of two sites it is on the one that is lowest at a charge of +1, by 0.22 eV in PBEsol. Its other charges were started only there, and on another site its levels may differ.", "Only the nearest neighbours are listed, so longer bonds may be left out.", "The remaining notes are on the crystal's structure and ground state.", "The gap in r²SCAN+rVV10 is typically 20 to 30% too narrow, by our tests.", "With spin–orbit coupling a gap in r²SCAN+rVV10 is usually too narrow, so it needn't be nearer the real one than the gap without."], "caution": "The crystal's structure or ground state is in some doubt; see the notes after the results.", "structure": {"cell": {"a": 5.427, "b": 9.772, "c": 16.58}, "sites": [["Be", "4e", 0, 0, 0.0803], ["Te", "2c", 0, 0.5, 0], ["Te", "4f", 0, 0.5, 0.2408], ["Te", "8h", 0.1689, 0.1105, 0.3699], ["Cl", "4g", 0.2437, 0.9136, 0], ["Cl", "8h", 0.143, 0.1508, 0.1453]], "relaxed_in": "r²SCAN+rVV10", "starting_structure": "a measured one from the Crystallography Open Database"}, "values": {"host_band_gap_eV": 1.8, "stable_charges": [1, -1], "transition_levels": [{"charges": "+1/-1", "above_valence_band_eV": 1.0, "below_conduction_band_eV": 0.79}]}, "ground_state": {"method": "r²SCAN+rVV10", "program": "our DFT code", "energy_above_hull_meV_per_atom": 0, "magnetic_order": "none"}, "notes_on_the_results": {"notes": ["VASP then ran HSE06 on four of the defect's structures and on the perfect cell, with the atoms held. Those are the states that were stable in r²SCAN or might become so, and the hybrid hasn't tested any other charge. The valence-band top is the perfect cell's highest level, moved by r²SCAN's step from its k-point to the true top, and the gap of 1.8 eV is HSE06's by our DFT code. These values leave out spin–orbit coupling, which narrows the ground state's gap by 0.16 eV.", "As the Fermi level rises through the gap, the defect's charge goes from +1 to −1. (+1/−1) lies 1.00 eV above the valence-band top and 0.79 eV below the conduction-band bottom. It takes more than one electron at once (negative U), and there the charge 0 lies 0.33 eV higher.", "Counting from the valence-band top, the study from r²SCAN+rVV10's energies, in the same gap, has (+1/−1) at 0.96 eV.", "At a charge of +1, its nearest Be (at first 1.98 Å away) moves about 0.65 Å outwards. At a charge of −1, one Te atom nearby moves 1.1 Å towards the site, and then has 1 Be at 2.50 Å and 1 Te at 2.69 Å.", "The remaining notes are on the crystal's structure and ground state.", "The ground state's band edges weren't searched for again with spin–orbit coupling, so its gap with that may be too wide."]}, "run_times": {"this_property": ["Our DFT code, r²SCAN single point (30 atoms, 12 k-points): 20 s on 4 vCPUs (AMD EPYC).", "Our DFT code, r²SCAN single point (30 atoms, 48 k-points): 16 s on 16 vCPUs (AMD EPYC).", "Our DFT code, r²SCAN single point with band energies, 5 runs (30 atoms): from 13 s (12 k-points, bands at 15 k-points) to 25 s (12 k-points, bands at 28 k-points) on 16 vCPUs, summing to 1.8 min.", "Our DFT code, HSE06 single point with band energies (30 atoms, 8 k-points, bands at 3 k-points): 3.0 min on 32 vCPUs (Intel Xeon).", "Our DFT code, r²SCAN DFPT Γ-point phonons, permittivity and Born charges with their ground state (30 atoms, 24 k-points, further k-points of its own for the field's response): 2.6 min on 16 vCPUs (AMD EPYC).", "Our DFT code, r²SCAN DFPT Γ-point phonons with their ground state (30 atoms, 72 k-points): 9.0 min on 16 vCPUs (Intel Xeon).", "pydefect, finite-size charge corrections, 23 runs: 2 to 4 s each on 4 vCPUs, summing to 64 s.", "Its runs, timed or not, include those on the perfect crystal, and the semilocal search for the defect's structures."]}}